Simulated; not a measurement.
{"formula": "CsCaNdBr6", "space_group": "P-31c", "property": "refractive index and optical absorption", "method": {"name": "r²SCAN+rVV10 by independent particles, moved to HSE06's gap, without excitons, local fields, phonons or spin–orbit coupling", "program": "our DFT code", "known_error": "We have no test with 4f electrons held in the core, and in our tests on 54 other crystals with direct gaps over 1.2 eV, it missed the refractive index measured below the gap by 3% on average."}, "notes": ["The 4f electrons of Nd are held in the core, so every transition from or to them is missing, and the real crystal can absorb light below these onsets.", "The onsets rest on HSE06's gap, which is too narrow in such halides, and leave out excitons, which lower a real edge and so take back part of that error. In our tests on five, that gap lay from 1.5 eV under the measured edge of absorption to 0.3 above it.", "Coordinates of k are in the reciprocal axes of the conventional cell.", "The remaining notes are on the crystal's structure and ground state.", "Nd is calculated as trivalent, with its 4f electrons held in the core, so their moment and levels are left out. Its PAW file is pslibrary's, regenerated with an added f projector that was set by agreement with VASP.", "The gap in r²SCAN+rVV10 is usually too narrow, but the 4f levels that are left out, above all Pr's and Tb's, can really lie inside a wide gap, and make the real one narrower still."], "structure": {"cell": {"a": 7.571, "c": 14.785}, "sites": [["Cs", "2b", 0, 0, 0], ["Ca", "2c", "1/3", "2/3", 0.25], ["Nd", "2d", "2/3", "1/3", 0.25], ["Br", "12i", -0.0009, 0.389, 0.6352]], "relaxed_in": "r²SCAN+rVV10", "starting_structure": "a calculated one from the Alexandria database"}, "values": {"refractive_index_at_long_wavelengths": 1.71, "electronic_permittivity": 2.93, "refractive_index_at_589_nm": 1.74, "refractive_index_at_589_nm_by_polarisation": {"across c": 1.75, "along c": 1.74}, "birefringence_at_long_wavelengths": 0.002, "birefringence_at_589_nm": 0.002, "abbe_number": 31, "onset_of_direct_absorption_at_1_per_μm_eV": 5.7, "onset_above_band_gap_eV": 0.01, "onset_of_direct_absorption_at_10_per_μm_eV": 5.77, "direct_absorption_at_589_nm_per_μm": 0, "efficiency_of_an_ideal_solar_cell_0.5_μm_thick_by_direct_absorption_percent": 0.0}, "ground_state": {"method": "r²SCAN+rVV10", "program": "our DFT code", "energy_above_hull_meV_per_atom": 52, "magnetic_order_without_4f_moments": "none"}, "notes_on_the_results": {"notes": ["Every transition is moved up by 0.75 eV, which makes the least direct gap 5.70 eV, as in HSE06. That is also its band gap, to within 0.02 eV.", "The transition across r²SCAN+rVV10's least direct gap, at a point near k = (0.33, 0, 0), is weak: its Kane energy 2|p|²/m is 0.36 eV, as a mean over polarisations (0.14 across c and 0.79 along c). The first transition at that point whose mean Kane energy is 1 eV or more lies 0.30 eV higher. But absorption is strong just above that gap, so the transition across the least direct gap doesn't describe the edge.", "Up to 13 eV, the mean ε₂, smoothed by 0.1 eV, has peaks of 3.9 at 6.1 eV, 4.9 at 7.5 eV, 4.1 at 8.8 eV and 2.5 at 11.4 eV."]}, "run_times": {"this_property": ["Our DFT code, HSE06 single point with band energies (18 atoms, 12 k-points, bands at 5 k-points): 3.5 min on 16 vCPUs (Intel Xeon).", "Our DFT code, r²SCAN+rVV10 single point with independent-particle optics (18 atoms, 32 k-points, 214 bands, k·p interpolation between the k-points): 2.6 min on 4 vCPUs (Intel Xeon).", "Our DFT code, r²SCAN+rVV10 single point with independent-particle optics (18 atoms, 32 k-points, 1 k-point for the optics, 84 empty bands): 61 s on 4 vCPUs (Intel Xeon).", "Together these used 71 vCPU-minutes."]}}